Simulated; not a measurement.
{"formula": "Fe2AuAl3", "space_group": "P4/mmm", "property": "surface energy and work function", "of": {"face": "(0 0 1)", "termination": "half a plane of Au, with Al at 1.79 Å beneath it as cut"}, "method": {"name": "r²SCAN on a slab", "program": "dft", "known_error": "In our r²SCAN tests on four faces of Fe and Ni, work functions were 0.25 to 1.0 eV too low, and Fe's mean surface energy matched measurement; other magnets' are untested."}, "notes": ["The slab was started in the crystal's magnetic order, and no other was tried at the face.", "The surface stress is rough: in our test on one face of a metal, it went from 0.8 to 1.9 N/m with the mesh and the thickness.", "The moments are sizes, for each element's outermost atoms, however deep those lie. Each is within a sphere whose radius is about 0.4 of its atom's shortest bond, so a change in that bond at the face changes the value by that alone.", "The cut leaves half of one plane on each side, and a face that ends in a whole plane can have very different values.", "The cut breaks 45.3 Au–Al (2.76 Å), 11.3 Au–Au (2.97 Å) and 11.3 Fe–Au (3.08 Å) bonds per nm², for the two new faces together.", "The slab is bare and stoichiometric. A learned potential (PET-OMat) chose its cut and starting positions, from which r²SCAN relaxed it. A reconstruction may have been missed, and no other thickness was tried.", "The values leave out spin–orbit coupling.", "The remaining notes are on the crystal's structure and ground state.", "r²SCAN puts the magnetic metals Cr, Fe and Co too low in energy beside many of their compounds, so one that has been made can seem unstable, most of all where that element is among its competing phases.", "r²SCAN can give a metal moments that are too large, or that the real one lacks, and can choose the wrong order."], "structure": {"cell": {"a": 2.972, "c": 9.06}, "sites": [["Fe", "2g", 0, 0, 0.34], ["Au", "1a", 0, 0, 0], ["Al", "1d", 0.5, 0.5, 0.5], ["Al", "2h", 0.5, 0.5, 0.1982]], "relaxed_in": "r²SCAN", "starting_structure": "a calculated one from the Alexandria database", "slab": {"atoms": 48, "thickness_A": 18.1, "surface_cell": {"a": 5.94, "b": 5.94, "gamma": 90.0}}}, "values": {"surface_energy_J_per_m2": 1.15, "work_function_eV": 4.84, "tensile_surface_stress_averaged_over_directions_N_per_m": 2.1, "outer_atoms_move_out_from_slab_middle_A": {"Au": -0.16}, "moment_within_spheres_of_topmost_atoms_μB": {"Fe": {"least": 1.42, "greatest": 2.18}}, "their_moment_within_spheres_in_the_crystal_μB": {"Fe": 1.65}}, "ground_state": {"method": "r²SCAN", "program": "dft", "energy_above_hull_meV_per_atom": 119, "magnetic_order": "antiferromagnetic"}, "notes_on_the_results": {"notes": ["Another cut of this face gives 1.17 J/m², as the mean of its two sides."]}, "run_times": {"this_property": ["The learned potential PET-OMat, first guess at the structure, which DFT may not use (12 atoms): 15 s on 4 vCPUs (Intel Xeon).", "The learned potential PET-OMat, screening and relaxations of candidate slabs, 4 runs: from 50 s (at most 96 atoms, 1 face) to 3.1 min (at most 96 atoms, 12 faces) on 16 vCPUs, summing to 6.2 min.", "r²SCAN relaxation in a fixed cell, 6 runs (spin-polarised, cell with vacuum): from 33 s (24 atoms, 81 k-points, 4 steps) to 15 min (96 atoms, 14 k-points, 9 steps) on 16 vCPUs (Intel Xeon), summing to 36 min.", "r²SCAN single point, 11 runs (spin-polarised): from 23 s (12 atoms, 1,352 k-points) to 8.7 min (96 atoms, 30 k-points, cell with vacuum) on 16 vCPUs (Intel Xeon), summing to 32 min.", "Together these used 20 vCPU-hours.", "These runs were for 6 cuts of its faces together."]}}